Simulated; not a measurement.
{"material": "amorphous Al₀.₈Y₀.₂O₁.₂₉N₀.₁₄ on 4H-SiC", "family": "amorphous insulators on GaN and silicon carbide", "design": {"channel": "4H-SiC", "host": "Al", "guest": "Y", "share": 0.2, "nitrogen": 0.1}, "what": "one periodic stack of amorphous Al₀.₈Y₀.₂O₁.₂₉N₀.₁₄ and 4H-SiC(0001), with two interfaces", "formula": "Al36Y9C120H24N7O69Si120", "method": "Quenched from the melt with the learned potential PET-MAD, and partly relaxed in r²SCAN with the channel's inner planes held. The barriers use this stack's line-up, HSE06 edges for the channel, and dielectric-dependent PBE0 edges for the vibrating glass. The channel is two mirrored halves, whose backs are capped with hydrogen and face each other across a gap.", "check_against_measurements": {"summary": "Barriers for holes were compared with 18 photoemission values from three groups, mostly of simple oxides on GaN. A change of insulator within one group's values was 0.63 eV off, against 1.03 eV for predicting no change, but among the metal oxides alone it was hardly better than predicting no change. Barriers for electrons failed the same check (1.6 eV off, no better than no change), and oxynitrides, the interface's own dipole and the other properties are unchecked.", "properties": {"barrier for holes": {"bar": "missed, with an error in a change of 0.63 eV, where 0.5 was allowed and predicting no change gives 1.03", "least_change_taken_as_resolved": "0.65 eV"}}, "failed": {"barrier for electrons": "an error in a change of 1.63 eV, against a bar of 0.50 and 1.60 for predicting no change"}}, "known_limit": "Against 12 measured cases on GaN and SiC, ten of this method's conduction edges were within about 0.8 eV, as often high as low. MgO's was about 3 eV too low, and that of an oxide of Al and Ti 1.5 eV too high. So a change in the barrier for electrons between insulators was no better than predicting none.", "caveats": ["By our own rule, a cell is partly crystallised if its cations' strongest Bragg peak is over half a perfect crystal's. Glassy ones have 0.15 to 0.4 of it, and some lie between.", "The hybrid's gaps of these glasses can miss those of real films by about 2 eV either way. Silica's is 9.9 eV against a measured 8.9 (Afanas'ev and Stesmans, 2000), and MgO's barriers on GaN are 2.3 eV for holes and 0.1 for electrons, against a measured 1.2 and 2.8 (Supardan and colleagues, 2019)."], "against_photoemission": "This very pair wasn't compared. In the check's Al₂O₃ on 4H-SiC, the insulator's conduction edge over the channel's valence edge is 0.82 eV below one group's measured value, and the barrier for holes is 0.71 eV above one group's measured value. Nitrogen moves the valence edge, and this design may miss by another amount.", "quench_ps": 13.8, "partly_crystallised": false, "strongest_bragg_peak_of_the_cations": 0.276, "barriers_ev": {"electrons": 0.924, "holes": 2.03}, "r2scan_gap_at_one_k_point_ev": 2.884, "largest_force_left_ev_angstrom": 0.219, "structure_from_learned_potential": {"lattice_angstrom": [[9.228, 5.328, 0.0], [-9.228, 5.328, 0.0], [0.0, 0.0, 44.915]], "sites_fractional": [["Si", 0.9959, 0.4956, 0.6121], ["Si", 0.1659, 0.8295, 0.6096], ["Si", 0.0043, 0.9998, 0.6109], ["Si", 0.1699, 0.3316, 0.6124], ["Si", 0.334, 0.6626, 0.6114], ["Si", 0.3336, 0.1651, 0.6114], ["Si", 0.5033, 0.502, 0.6088], ["Si", 0.669, 0.8348, 0.6079], ["Si", 0.5064, 0.9992, 0.6119], ["Si", 0.6644, 0.3308, 0.6067], ["Si", 0.8341, 0.6692, 0.608], ["Si", 0.8377, 0.165, 0.6104], ["C", 0.1655, 0.6619, 0.5975], ["C", 0.3367, 0.9978, 0.5978], ["C", 0.1679, 0.1659, 0.5969], ["C", 0.3342, 0.4982, 0.5966], ["C", 0.4992, 0.8319, 0.5966], ["C", 0.4979, 0.3321, 0.5955], ["C", 0.6683, 0.6676, 0.5947], ["C", 0.8378, 0.9999, 0.5958], ["C", 0.6687, 0.1643, 0.5962], ["C", 0.8342, 0.5006, 0.5957], ["C", 0.0022, 0.8337, 0.5955], ["C", 0.0031, 0.3339, 0.5977], ["Si", 0.1662, 0.6652, 0.5546], ["Si", 0.3342, 0.9997, 0.5547], ["Si", 0.1667, 0.1667, 0.5546], ["Si", 0.333, 0.4995, 0.5544], ["Si", 0.4992, 0.8332, 0.5542], ["Si", 0.4987, 0.3329, 0.5537], ["Si", 0.6668, 0.6668, 0.5532], ["Si", 0.8347, 0.0004, 0.5539], ["Si", 0.6667, 0.1654, 0.554], ["Si", 0.8342, 0.5004, 0.5537], ["Si", 0.0005, 0.8338, 0.5537], ["Si", 0.0009, 0.3338, 0.5548], ["C", 0.1667, 0.5, 0.5402], ["C", 0.3333, 0.8333, 0.5402], ["C", 0.1667, 1.0, 0.5402], ["C", 0.3333, 0.3333, 0.5402], ["C", 0.5, 0.6667, 0.5402], ["C", 0.5, 0.1667, 0.5402], ["C", 0.6667, 0.5, 0.5402], ["C", 0.8333, 0.8333, 0.5402], ["C", 0.6667, 1.0, 0.5402], ["C", 0.8333, 0.3333, 0.5402], ["C", 0.0, 0.6667, 0.5402], ["C", 0.0, 0.1667, 0.5402], ["Si", 0.1667, 0.5, 0.498], ["Si", 0.3333, 0.8333, 0.498], ["Si", 0.1667, 1.0, 0.498], ["Si", 0.3333, 0.3333, 0.498], ["Si", 0.5, 0.6667, 0.498], ["Si", 0.5, 0.1667, 0.498], ["Si", 0.6667, 0.5, 0.498], ["Si", 0.8333, 0.8333, 0.498], ["Si", 0.6667, 1.0, 0.498], ["Si", 0.8333, 0.3333, 0.498], ["Si", 0.0, 0.6667, 0.498], ["Si", 0.0, 0.1667, 0.498], ["C", 0.1667, 0.6667, 0.484], ["C", 0.3333, 0.0, 0.484], ["C", 0.1667, 0.1667, 0.484], ["C", 0.3333, 0.5, 0.484], ["C", 0.5, 0.8333, 0.484], ["C", 0.5, 0.3333, 0.484], ["C", 0.6667, 0.6667, 0.484], ["C", 0.8333, 0.0, 0.484], ["C", 0.6667, 0.1667, 0.484], ["C", 0.8333, 0.5, 0.484], ["C", 0.0, 0.8333, 0.484], ["C", 0.0, 0.3333, 0.484], ["Si", 0.1667, 0.6667, 0.442], ["Si", 0.3333, 0.0, 0.442], ["Si", 0.1667, 0.1667, 0.442], ["Si", 0.3333, 0.5, 0.442], ["Si", 0.5, 0.8333, 0.442], ["Si", 0.5, 0.3333, 0.442], ["Si", 0.6667, 0.6667, 0.442], ["Si", 0.8333, 0.0, 0.442], ["Si", 0.6667, 0.1667, 0.442], ["Si", 0.8333, 0.5, 0.442], ["Si", 0.0, 0.8333, 0.442], ["Si", 0.0, 0.3333, 0.442], ["C", 1.0, 0.5, 0.4281], ["C", 0.1667, 0.8333, 0.4281], ["C", 0.0, 0.0, 0.4281], ["C", 0.1667, 0.3333, 0.4281], ["C", 0.3333, 0.6667, 0.4281], ["C", 0.3333, 0.1667, 0.4281], ["C", 0.5, 0.5, 0.4281], ["C", 0.6667, 0.8333, 0.4281], ["C", 0.5, 1.0, 0.4281], ["C", 0.6667, 0.3333, 0.4281], ["C", 0.8333, 0.6667, 0.4281], ["C", 0.8333, 0.1667, 0.4281], ["Si", 1.0, 0.5, 0.3859], ["Si", 0.1667, 0.8333, 0.3859], ["Si", 0.0, 0.0, 0.3859], ["Si", 0.1667, 0.3333, 0.3859], ["Si", 0.3333, 0.6667, 0.3859], ["Si", 0.3333, 0.1667, 0.3859], ["Si", 0.5, 0.5, 0.3859], ["Si", 0.6667, 0.8333, 0.3859], ["Si", 0.5, 1.0, 0.3859], ["Si", 0.6667, 0.3333, 0.3859], ["Si", 0.8333, 0.6667, 0.3859], ["Si", 0.8333, 0.1667, 0.3859], ["C", 0.1667, 0.6667, 0.3719], ["C", 0.3333, 0.0, 0.3719], ["C", 0.1667, 0.1667, 0.3719], ["C", 0.3333, 0.5, 0.3719], ["C", 0.5, 0.8333, 0.3719], ["C", 0.5, 0.3333, 0.3719], ["C", 0.6667, 0.6667, 0.3719], ["C", 0.8333, 0.0, 0.3719], ["C", 0.6667, 0.1667, 0.3719], ["C", 0.8333, 0.5, 0.3719], ["C", 0.0, 0.8333, 0.3719], ["C", 0.0, 0.3333, 0.3719], ["H", 0.1667, 0.6667, 0.348], ["H", 0.3333, 0.0, 0.348], ["H", 0.1667, 0.1667, 0.348], ["H", 0.3333, 0.5, 0.348], ["H", 0.5, 0.8333, 0.348], ["H", 0.5, 0.3333, 0.348], ["H", 0.6667, 0.6667, 0.348], ["H", 0.8333, 0.0, 0.348], ["H", 0.6667, 0.1667, 0.348], ["H", 0.8333, 0.5, 0.348], ["H", 0.0, 0.8333, 0.348], ["H", 0.0, 0.3333, 0.348], ["Si", 0.0008, 0.5003, 0.0003], ["Si", 0.1603, 0.8311, 0.9981], ["Si", 0.0018, 0.0068, 0.0004], ["Si", 0.1686, 0.3391, 0.9998], ["Si", 0.333, 0.6726, 0.9998], ["Si", 0.3314, 0.1705, 0.0015], ["Si", 0.4965, 0.5053, 0.0013], ["Si", 0.6699, 0.8399, 0.0004], ["Si", 0.4971, 0.0071, 0.9971], ["Si", 0.6704, 0.3422, 0.999], ["Si", 0.8364, 0.6723, 0.0013], ["Si", 0.8316, 0.1692, 0.9997], ["C", 0.1663, 0.6696, 0.0138], ["C", 0.33, 0.0005, 0.0126], ["C", 0.1672, 0.1711, 0.0148], ["C", 0.3331, 0.5063, 0.0149], ["C", 0.5022, 0.8415, 0.012], ["C", 0.5002, 0.3382, 0.0136], ["C", 0.6669, 0.6707, 0.0138], ["C", 0.8336, 0.0033, 0.0142], ["C", 0.664, 0.1703, 0.013], ["C", 0.8353, 0.5053, 0.0143], ["C", 0.0002, 0.8384, 0.0141], ["C", 0.9991, 0.3334, 0.0141], ["Si", 0.1665, 0.6671, 0.0558], ["Si", 0.3328, 0.9996, 0.0554], ["Si", 0.1667, 0.1674, 0.0564], ["Si", 0.3328, 0.5008, 0.0564], ["Si", 0.5006, 0.8356, 0.0554], ["Si", 0.5001, 0.3341, 0.056], ["Si", 0.6667, 0.6675, 0.0563], ["Si", 0.8334, 0.0006, 0.0562], ["Si", 0.6658, 0.167, 0.0554], ["Si", 0.8337, 0.5006, 0.0561], ["Si", 0.0005, 0.8342, 0.0561], ["Si", 0.9998, 0.3332, 0.0559], ["C", 0.1667, 0.5, 0.07], ["C", 0.3333, 0.8333, 0.07], ["C", 0.1667, 1.0, 0.07], ["C", 0.3333, 0.3333, 0.07], ["C", 0.5, 0.6667, 0.07], ["C", 0.5, 0.1667, 0.07], ["C", 0.6667, 0.5, 0.07], ["C", 0.8333, 0.8333, 0.07], ["C", 0.6667, 1.0, 0.07], ["C", 0.8333, 0.3333, 0.07], ["C", 0.0, 0.6667, 0.07], ["C", 0.0, 0.1667, 0.07], ["Si", 0.1667, 0.5, 0.1121], ["Si", 0.3333, 0.8333, 0.1121], ["Si", 0.1667, 1.0, 0.1121], ["Si", 0.3333, 0.3333, 0.1121], ["Si", 0.5, 0.6667, 0.1121], ["Si", 0.5, 0.1667, 0.1121], ["Si", 0.6667, 0.5, 0.1121], ["Si", 0.8333, 0.8333, 0.1121], ["Si", 0.6667, 1.0, 0.1121], ["Si", 0.8333, 0.3333, 0.1121], ["Si", 0.0, 0.6667, 0.1121], ["Si", 0.0, 0.1667, 0.1121], ["C", 0.1667, 0.6667, 0.1262], ["C", 0.3333, 0.0, 0.1262], ["C", 0.1667, 0.1667, 0.1262], ["C", 0.3333, 0.5, 0.1262], ["C", 0.5, 0.8333, 0.1262], ["C", 0.5, 0.3333, 0.1262], ["C", 0.6667, 0.6667, 0.1262], ["C", 0.8333, 0.0, 0.1262], ["C", 0.6667, 0.1667, 0.1262], ["C", 0.8333, 0.5, 0.1262], ["C", 0.0, 0.8333, 0.1262], ["C", 0.0, 0.3333, 0.1262], ["Si", 0.1667, 0.6667, 0.1682], ["Si", 0.3333, 0.0, 0.1682], ["Si", 0.1667, 0.1667, 0.1682], ["Si", 0.3333, 0.5, 0.1682], ["Si", 0.5, 0.8333, 0.1682], ["Si", 0.5, 0.3333, 0.1682], ["Si", 0.6667, 0.6667, 0.1682], ["Si", 0.8333, 0.0, 0.1682], ["Si", 0.6667, 0.1667, 0.1682], ["Si", 0.8333, 0.5, 0.1682], ["Si", 0.0, 0.8333, 0.1682], ["Si", 0.0, 0.3333, 0.1682], ["C", 1.0, 0.5, 0.1821], ["C", 0.1667, 0.8333, 0.1821], ["C", 0.0, 0.0, 0.1821], ["C", 0.1667, 0.3333, 0.1821], ["C", 0.3333, 0.6667, 0.1821], ["C", 0.3333, 0.1667, 0.1821], ["C", 0.5, 0.5, 0.1821], ["C", 0.6667, 0.8333, 0.1821], ["C", 0.5, 1.0, 0.1821], ["C", 0.6667, 0.3333, 0.1821], ["C", 0.8333, 0.6667, 0.1821], ["C", 0.8333, 0.1667, 0.1821], ["Si", 1.0, 0.5, 0.2242], ["Si", 0.1667, 0.8333, 0.2242], ["Si", 0.0, 0.0, 0.2242], ["Si", 0.1667, 0.3333, 0.2242], ["Si", 0.3333, 0.6667, 0.2242], ["Si", 0.3333, 0.1667, 0.2242], ["Si", 0.5, 0.5, 0.2242], ["Si", 0.6667, 0.8333, 0.2242], ["Si", 0.5, 1.0, 0.2242], ["Si", 0.6667, 0.3333, 0.2242], ["Si", 0.8333, 0.6667, 0.2242], ["Si", 0.8333, 0.1667, 0.2242], ["C", 0.1667, 0.6667, 0.2383], ["C", 0.3333, 0.0, 0.2383], ["C", 0.1667, 0.1667, 0.2383], ["C", 0.3333, 0.5, 0.2383], ["C", 0.5, 0.8333, 0.2383], ["C", 0.5, 0.3333, 0.2383], ["C", 0.6667, 0.6667, 0.2383], ["C", 0.8333, 0.0, 0.2383], ["C", 0.6667, 0.1667, 0.2383], ["C", 0.8333, 0.5, 0.2383], ["C", 0.0, 0.8333, 0.2383], ["C", 0.0, 0.3333, 0.2383], ["H", 0.1667, 0.6667, 0.2621], ["H", 0.3333, 0.0, 0.2621], ["H", 0.1667, 0.1667, 0.2621], ["H", 0.3333, 0.5, 0.2621], ["H", 0.5, 0.8333, 0.2621], ["H", 0.5, 0.3333, 0.2621], ["H", 0.6667, 0.6667, 0.2621], ["H", 0.8333, 0.0, 0.2621], ["H", 0.6667, 0.1667, 0.2621], ["H", 0.8333, 0.5, 0.2621], ["H", 0.0, 0.8333, 0.2621], ["H", 0.0, 0.3333, 0.2621], ["O", 0.1463, 0.8167, 0.6464], ["Y", 0.3029, 0.8065, 0.6794], ["O", 0.3539, 0.8657, 0.888], ["O", 0.5446, 0.213, 0.7318], ["O", 0.8182, 0.1516, 0.9636], ["O", 0.4559, 0.6814, 0.7965], ["Al", 0.6075, 0.7755, 0.7199], ["O", 0.0018, 0.005, 0.857], ["N", 0.4828, 0.1624, 0.9083], ["O", 0.0126, 0.0272, 0.9642], ["Al", 0.2527, 0.3537, 0.8908], ["O", 0.5817, 0.5108, 0.8114], ["Al", 0.0755, 0.209, 0.7853], ["O", 0.9567, 0.1231, 0.7555], ["O", 0.7446, 0.4565, 0.6959], ["Al", 0.8483, 0.4702, 0.7717], ["Al", 0.7032, 0.0318, 0.6703], ["O", 0.6718, 0.8347, 0.6444], ["Al", 0.3258, 0.5183, 0.9475], ["Al", 0.419, 0.2699, 0.7349], ["Al", 0.5043, 0.2695, 0.8763], ["O", 0.6305, 0.6374, 0.7], ["O", 0.4476, 0.1414, 0.8455], ["O", 0.5285, 0.0024, 0.6497], ["O", 0.1498, 0.3877, 0.8663], ["O", 0.9622, 0.4859, 0.6493], ["O", 0.1802, 0.3322, 0.6486], ["O", 0.0199, 0.8633, 0.7011], ["O", 0.6957, 0.7956, 0.7541], ["Al", 0.0238, 0.9075, 0.8298], ["O", 0.6611, 0.6461, 0.9114], ["O", 0.9902, 0.4872, 0.9646], ["O", 0.1719, 0.4196, 0.7126], ["O", 0.8913, 0.0717, 0.9089], ["Y", 0.6601, 0.7459, 0.8138], ["O", 0.9626, 0.5153, 0.8517], ["Al", 0.0149, 0.0183, 0.8948], ["Al", 0.7952, 0.1524, 0.8923], ["Al", 0.0233, 0.3799, 0.8416], ["O", 0.8284, 0.5953, 0.7487], ["O", 0.332, 0.1764, 0.9637], ["O", 0.7321, 0.3888, 0.8039], ["Al", 0.5006, 0.2042, 0.9467], ["O", 0.8632, 0.7218, 0.8255], ["Al", 0.7873, 0.1328, 0.8178], ["O", 0.4164, 0.6978, 0.7115], ["O", 0.971, 0.2693, 0.8084], ["O", 0.3378, 0.6711, 0.9638], ["Al", 0.5576, 0.2243, 0.8116], ["Al", 0.8047, 0.496, 0.6595], ["O", 0.5539, 0.6732, 0.8579], ["Al", 0.7843, 0.983, 0.7618], ["Y", 0.1835, 0.0971, 0.6905], ["Al", 0.2499, 0.0729, 0.7776], ["O", 0.1817, 0.5668, 0.8249], ["O", 0.6205, 0.1079, 0.8045], ["Al", 0.8432, 0.4128, 0.941], ["N", 0.8291, 0.672, 0.6479], ["Al", 0.7406, 0.527, 0.8282], ["O", 0.8443, 0.3404, 0.7465], ["N", 0.1192, 0.6443, 0.7093], ["Al", 0.6862, 0.1779, 0.7345], ["Al", 0.8493, 0.4764, 0.884], ["O", 0.5244, 0.4491, 0.749], ["Al", 0.6695, 0.6661, 0.948], ["Al", 0.1693, 0.1765, 0.9484], ["Al", 0.5829, 0.552, 0.8798], ["Y", 0.9622, 0.3963, 0.7006], ["Al", 0.6837, 0.5347, 0.7242], ["N", 0.6706, 0.3477, 0.9612], ["O", 0.6432, 0.0079, 0.9127], ["O", 0.8386, 0.1526, 0.6462], ["Y", 0.3523, 0.6653, 0.8648], ["O", 0.8322, 0.6835, 0.9638], ["O", 0.0076, 0.875, 0.9125], ["O", 0.0154, 0.9854, 0.6476], ["O", 0.0982, 0.0427, 0.7992], ["Y", 0.0675, 0.7635, 0.7422], ["O", 0.6876, 0.8392, 0.9617], ["Al", 0.3423, 0.9436, 0.8528], ["O", 0.5004, 0.5326, 0.964], ["O", 0.3957, 0.3103, 0.6977], ["Y", 0.4448, 0.8809, 0.7834], ["O", 0.6651, 0.3399, 0.643], ["O", 0.2611, 0.9176, 0.7729], ["O", 0.7239, 0.1782, 0.6954], ["O", 0.0015, 0.6123, 0.7888], ["O", 0.6376, 0.0113, 0.751], ["O", 0.5242, 0.5279, 0.6454], ["O", 0.3392, 0.1654, 0.6472], ["O", 0.3253, 0.0058, 0.6949], ["Y", 0.5236, 0.2004, 0.68], ["O", 0.7057, 0.9186, 0.6969], ["Al", 0.0749, 0.657, 0.8242], ["Al", 0.997, 0.8229, 0.6635], ["N", 0.2557, 0.3732, 0.7865], ["O", 0.135, 0.8132, 0.9624], ["O", 0.1738, 0.1837, 0.9091], ["O", 0.9112, 0.5773, 0.9173], ["O", 0.827, 0.2005, 0.8548], ["Al", 0.4418, 0.4118, 0.7861], ["Al", 0.2734, 0.5484, 0.7926], ["Al", 0.6727, 0.6878, 0.6618], ["O", 0.2511, 0.6508, 0.7644], ["O", 0.3328, 0.6573, 0.6479], ["O", 0.4222, 0.2275, 0.789], ["O", 0.4177, 0.3757, 0.8776], ["N", 0.1903, 0.3448, 0.9624], ["N", 0.6817, 0.4509, 0.8663], ["Al", 0.9906, 0.7472, 0.9368], ["O", 0.3308, 0.5262, 0.909], ["O", 0.7713, 0.9747, 0.8025], ["Y", 0.3459, 0.477, 0.6793], ["O", 0.2392, 0.1369, 0.7421], ["Al", 0.4694, 0.9893, 0.9157], ["Al", 0.2406, 0.5949, 0.7284], ["Al", 0.7708, 0.0058, 0.9399], ["O", 0.4837, 0.0236, 0.9595], ["O", 0.1528, 0.8437, 0.8378], ["O", 0.8309, 0.323, 0.9059], ["O", 0.4088, 0.8528, 0.8321]]}, "structure_after_r2scan": {"lattice_angstrom": [[9.228, 5.328, 0.0], [-9.228, 5.328, 0.0], [0.0, 0.0, 44.915]], "sites_fractional": [["Si", 0.9943, 0.4955, 0.612], ["Si", 0.1648, 0.8288, 0.6096], ["Si", 0.0036, 0.9996, 0.6108], ["Si", 0.1695, 0.3311, 0.6123], ["Si", 0.3327, 0.6617, 0.6113], ["Si", 0.3336, 0.1648, 0.6116], ["Si", 0.5038, 0.5058, 0.6098], ["Si", 0.6685, 0.8357, 0.6064], ["Si", 0.5048, 0.997, 0.6114], ["Si", 0.6632, 0.3304, 0.6073], ["Si", 0.8305, 0.6688, 0.6088], ["Si", 0.8369, 0.1643, 0.6107], ["C", 0.1643, 0.6616, 0.5974], ["C", 0.3354, 0.9971, 0.5978], ["C", 0.1677, 0.1653, 0.597], ["C", 0.3337, 0.498, 0.5966], ["C", 0.4978, 0.8307, 0.5959], ["C", 0.4977, 0.3337, 0.5962], ["C", 0.6676, 0.6681, 0.5944], ["C", 0.8383, 0.0011, 0.5953], ["C", 0.6681, 0.1644, 0.5963], ["C", 0.8324, 0.5006, 0.596], ["C", 0.0004, 0.8325, 0.5958], ["C", 0.002, 0.3336, 0.5979], ["Si", 0.166, 0.665, 0.5547], ["Si", 0.334, 0.9994, 0.5548], ["Si", 0.1667, 0.1665, 0.5547], ["Si", 0.3331, 0.4993, 0.5545], ["Si", 0.4986, 0.8328, 0.554], ["Si", 0.4985, 0.3334, 0.5541], ["Si", 0.6667, 0.6665, 0.5531], ["Si", 0.8352, 0.0009, 0.5538], ["Si", 0.6666, 0.1655, 0.5542], ["Si", 0.8338, 0.5006, 0.5539], ["Si", 0.9999, 0.8334, 0.5539], ["Si", 0.0007, 0.3337, 0.555], ["C", 0.1667, 0.5, 0.5402], ["C", 0.3333, 0.8333, 0.5402], ["C", 0.1667, 1.0, 0.5402], ["C", 0.3333, 0.3333, 0.5402], ["C", 0.5, 0.6667, 0.5402], ["C", 0.5, 0.1667, 0.5402], ["C", 0.6667, 0.5, 0.5402], ["C", 0.8333, 0.8333, 0.5402], ["C", 0.6667, 1.0, 0.5402], ["C", 0.8333, 0.3333, 0.5402], ["C", 0.0, 0.6667, 0.5402], ["C", 0.0, 0.1667, 0.5402], ["Si", 0.1667, 0.5, 0.498], ["Si", 0.3333, 0.8333, 0.498], ["Si", 0.1667, 1.0, 0.498], ["Si", 0.3333, 0.3333, 0.498], ["Si", 0.5, 0.6667, 0.498], ["Si", 0.5, 0.1667, 0.498], ["Si", 0.6667, 0.5, 0.498], ["Si", 0.8333, 0.8333, 0.498], ["Si", 0.6667, 1.0, 0.498], ["Si", 0.8333, 0.3333, 0.498], ["Si", 0.0, 0.6667, 0.498], ["Si", 0.0, 0.1667, 0.498], ["C", 0.1667, 0.6667, 0.484], ["C", 0.3333, 0.0, 0.484], ["C", 0.1667, 0.1667, 0.484], ["C", 0.3333, 0.5, 0.484], ["C", 0.5, 0.8333, 0.484], ["C", 0.5, 0.3333, 0.484], ["C", 0.6667, 0.6667, 0.484], ["C", 0.8333, 0.0, 0.484], ["C", 0.6667, 0.1667, 0.484], ["C", 0.8333, 0.5, 0.484], ["C", 0.0, 0.8333, 0.484], ["C", 0.0, 0.3333, 0.484], ["Si", 0.1667, 0.6667, 0.442], ["Si", 0.3333, 0.0, 0.442], ["Si", 0.1667, 0.1667, 0.442], ["Si", 0.3333, 0.5, 0.442], ["Si", 0.5, 0.8333, 0.442], ["Si", 0.5, 0.3333, 0.442], ["Si", 0.6667, 0.6667, 0.442], ["Si", 0.8333, 0.0, 0.442], ["Si", 0.6667, 0.1667, 0.442], ["Si", 0.8333, 0.5, 0.442], ["Si", 0.0, 0.8333, 0.442], ["Si", 0.0, 0.3333, 0.442], ["C", 1.0, 0.5, 0.4281], ["C", 0.1667, 0.8333, 0.4281], ["C", 0.0, 0.0, 0.4281], ["C", 0.1667, 0.3333, 0.4281], ["C", 0.3333, 0.6667, 0.4281], ["C", 0.3333, 0.1667, 0.4281], ["C", 0.5, 0.5, 0.4281], ["C", 0.6667, 0.8333, 0.4281], ["C", 0.5, 1.0, 0.4281], ["C", 0.6667, 0.3333, 0.4281], ["C", 0.8333, 0.6667, 0.4281], ["C", 0.8333, 0.1667, 0.4281], ["Si", 1.0, 0.5, 0.3859], ["Si", 0.1667, 0.8333, 0.3859], ["Si", 0.0, 0.0, 0.3859], ["Si", 0.1667, 0.3333, 0.3859], ["Si", 0.3333, 0.6667, 0.3859], ["Si", 0.3333, 0.1667, 0.3859], ["Si", 0.5, 0.5, 0.3859], ["Si", 0.6667, 0.8333, 0.3859], ["Si", 0.5, 1.0, 0.3859], ["Si", 0.6667, 0.3333, 0.3859], ["Si", 0.8333, 0.6667, 0.3859], ["Si", 0.8333, 0.1667, 0.3859], ["C", 0.1667, 0.6667, 0.3719], ["C", 0.3333, 0.0, 0.3719], ["C", 0.1667, 0.1667, 0.3719], ["C", 0.3333, 0.5, 0.3719], ["C", 0.5, 0.8333, 0.3719], ["C", 0.5, 0.3333, 0.3719], ["C", 0.6667, 0.6667, 0.3719], ["C", 0.8333, 0.0, 0.3719], ["C", 0.6667, 0.1667, 0.3719], ["C", 0.8333, 0.5, 0.3719], ["C", 0.0, 0.8333, 0.3719], ["C", 0.0, 0.3333, 0.3719], ["H", 0.1667, 0.6667, 0.348], ["H", 0.3333, 0.0, 0.348], ["H", 0.1667, 0.1667, 0.348], ["H", 0.3333, 0.5, 0.348], ["H", 0.5, 0.8333, 0.348], ["H", 0.5, 0.3333, 0.348], ["H", 0.6667, 0.6667, 0.348], ["H", 0.8333, 0.0, 0.348], ["H", 0.6667, 0.1667, 0.348], ["H", 0.8333, 0.5, 0.348], ["H", 0.0, 0.8333, 0.348], ["H", 0.0, 0.3333, 0.348], ["Si", 0.9995, 0.4975, 0.0004], ["Si", 0.1597, 0.8282, 0.9983], ["Si", 0.0003, 0.0037, 0.0007], ["Si", 0.1681, 0.3361, 0.9996], ["Si", 0.3319, 0.6691, 0.9996], ["Si", 0.3308, 0.1671, 0.0015], ["Si", 0.4959, 0.5021, 0.0014], ["Si", 0.6691, 0.8361, 0.0005], ["Si", 0.4965, 0.003, 0.9975], ["Si", 0.669, 0.3385, 0.9989], ["Si", 0.8359, 0.6693, 0.0015], ["Si", 0.8307, 0.166, 0.9999], ["C", 0.1658, 0.6669, 0.0137], ["C", 0.3295, 0.9977, 0.0127], ["C", 0.1665, 0.1682, 0.0148], ["C", 0.3325, 0.5035, 0.0149], ["C", 0.5013, 0.8378, 0.012], ["C", 0.4992, 0.3354, 0.0135], ["C", 0.6665, 0.6679, 0.0139], ["C", 0.8325, 0.0004, 0.0143], ["C", 0.6638, 0.1677, 0.0132], ["C", 0.8343, 0.5026, 0.0143], ["C", 0.9995, 0.8361, 0.0141], ["C", 0.9987, 0.3311, 0.014], ["Si", 0.1664, 0.6665, 0.0557], ["Si", 0.3325, 0.9989, 0.0554], ["Si", 0.1665, 0.1669, 0.0563], ["Si", 0.3326, 0.5003, 0.0563], ["Si", 0.5004, 0.8348, 0.0553], ["Si", 0.4999, 0.3336, 0.0559], ["Si", 0.6667, 0.667, 0.0563], ["Si", 0.8331, 0.0, 0.0562], ["Si", 0.6658, 0.1666, 0.0554], ["Si", 0.8335, 0.5001, 0.0561], ["Si", 0.0004, 0.8339, 0.056], ["Si", 0.9998, 0.3327, 0.0558], ["C", 0.1667, 0.5, 0.07], ["C", 0.3333, 0.8333, 0.07], ["C", 0.1667, 1.0, 0.07], ["C", 0.3333, 0.3333, 0.07], ["C", 0.5, 0.6667, 0.07], ["C", 0.5, 0.1667, 0.07], ["C", 0.6667, 0.5, 0.07], ["C", 0.8333, 0.8333, 0.07], ["C", 0.6667, 1.0, 0.07], ["C", 0.8333, 0.3333, 0.07], ["C", 0.0, 0.6667, 0.07], ["C", 0.0, 0.1667, 0.07], ["Si", 0.1667, 0.5, 0.1121], ["Si", 0.3333, 0.8333, 0.1121], ["Si", 0.1667, 1.0, 0.1121], ["Si", 0.3333, 0.3333, 0.1121], ["Si", 0.5, 0.6667, 0.1121], ["Si", 0.5, 0.1667, 0.1121], ["Si", 0.6667, 0.5, 0.1121], ["Si", 0.8333, 0.8333, 0.1121], ["Si", 0.6667, 1.0, 0.1121], ["Si", 0.8333, 0.3333, 0.1121], ["Si", 0.0, 0.6667, 0.1121], ["Si", 0.0, 0.1667, 0.1121], ["C", 0.1667, 0.6667, 0.1262], ["C", 0.3333, 0.0, 0.1262], ["C", 0.1667, 0.1667, 0.1262], ["C", 0.3333, 0.5, 0.1262], ["C", 0.5, 0.8333, 0.1262], ["C", 0.5, 0.3333, 0.1262], ["C", 0.6667, 0.6667, 0.1262], ["C", 0.8333, 0.0, 0.1262], ["C", 0.6667, 0.1667, 0.1262], ["C", 0.8333, 0.5, 0.1262], ["C", 0.0, 0.8333, 0.1262], ["C", 0.0, 0.3333, 0.1262], ["Si", 0.1667, 0.6667, 0.1682], ["Si", 0.3333, 0.0, 0.1682], ["Si", 0.1667, 0.1667, 0.1682], ["Si", 0.3333, 0.5, 0.1682], ["Si", 0.5, 0.8333, 0.1682], ["Si", 0.5, 0.3333, 0.1682], ["Si", 0.6667, 0.6667, 0.1682], ["Si", 0.8333, 0.0, 0.1682], ["Si", 0.6667, 0.1667, 0.1682], ["Si", 0.8333, 0.5, 0.1682], ["Si", 0.0, 0.8333, 0.1682], ["Si", 0.0, 0.3333, 0.1682], ["C", 1.0, 0.5, 0.1821], ["C", 0.1667, 0.8333, 0.1821], ["C", 0.0, 0.0, 0.1821], ["C", 0.1667, 0.3333, 0.1821], ["C", 0.3333, 0.6667, 0.1821], ["C", 0.3333, 0.1667, 0.1821], ["C", 0.5, 0.5, 0.1821], ["C", 0.6667, 0.8333, 0.1821], ["C", 0.5, 1.0, 0.1821], ["C", 0.6667, 0.3333, 0.1821], ["C", 0.8333, 0.6667, 0.1821], ["C", 0.8333, 0.1667, 0.1821], ["Si", 1.0, 0.5, 0.2242], ["Si", 0.1667, 0.8333, 0.2242], ["Si", 0.0, 0.0, 0.2242], ["Si", 0.1667, 0.3333, 0.2242], ["Si", 0.3333, 0.6667, 0.2242], ["Si", 0.3333, 0.1667, 0.2242], ["Si", 0.5, 0.5, 0.2242], ["Si", 0.6667, 0.8333, 0.2242], ["Si", 0.5, 1.0, 0.2242], ["Si", 0.6667, 0.3333, 0.2242], ["Si", 0.8333, 0.6667, 0.2242], ["Si", 0.8333, 0.1667, 0.2242], ["C", 0.1667, 0.6667, 0.2383], ["C", 0.3333, 0.0, 0.2383], ["C", 0.1667, 0.1667, 0.2383], ["C", 0.3333, 0.5, 0.2383], ["C", 0.5, 0.8333, 0.2383], ["C", 0.5, 0.3333, 0.2383], ["C", 0.6667, 0.6667, 0.2383], ["C", 0.8333, 0.0, 0.2383], ["C", 0.6667, 0.1667, 0.2383], ["C", 0.8333, 0.5, 0.2383], ["C", 0.0, 0.8333, 0.2383], ["C", 0.0, 0.3333, 0.2383], ["H", 0.1667, 0.6667, 0.2621], ["H", 0.3333, 0.0, 0.2621], ["H", 0.1667, 0.1667, 0.2621], ["H", 0.3333, 0.5, 0.2621], ["H", 0.5, 0.8333, 0.2621], ["H", 0.5, 0.3333, 0.2621], ["H", 0.6667, 0.6667, 0.2621], ["H", 0.8333, 0.0, 0.2621], ["H", 0.6667, 0.1667, 0.2621], ["H", 0.8333, 0.5, 0.2621], ["H", 0.0, 0.8333, 0.2621], ["H", 0.0, 0.3333, 0.2621], ["O", 0.1432, 0.8134, 0.6464], ["Y", 0.2895, 0.7885, 0.68], ["O", 0.3561, 0.8515, 0.8887], ["O", 0.5451, 0.1956, 0.7312], ["O", 0.8176, 0.1474, 0.9639], ["O", 0.4469, 0.6588, 0.8006], ["Al", 0.5969, 0.7505, 0.7218], ["O", 0.001, 0.9901, 0.8572], ["N", 0.4777, 0.1468, 0.9084], ["O", 0.0086, 0.0237, 0.9643], ["Al", 0.2519, 0.3425, 0.8912], ["O", 0.5793, 0.4875, 0.8119], ["Al", 0.0717, 0.1857, 0.7866], ["O", 0.9519, 0.0967, 0.7571], ["O", 0.7475, 0.4403, 0.6965], ["Al", 0.8458, 0.4491, 0.7718], ["Al", 0.6977, 0.0067, 0.668], ["O", 0.6751, 0.8438, 0.6426], ["Al", 0.3263, 0.513, 0.9473], ["Al", 0.4162, 0.2475, 0.7352], ["Al", 0.502, 0.2552, 0.8766], ["O", 0.6219, 0.6129, 0.702], ["O", 0.447, 0.1253, 0.8459], ["O", 0.5266, 0.9953, 0.649], ["O", 0.1442, 0.3703, 0.867], ["O", 0.9591, 0.4862, 0.6491], ["O", 0.1803, 0.3302, 0.6484], ["O", 0.019, 0.8527, 0.7006], ["O", 0.6869, 0.774, 0.7558], ["Al", 0.0202, 0.8878, 0.8307], ["O", 0.6607, 0.6332, 0.9118], ["O", 0.9873, 0.4829, 0.9648], ["O", 0.163, 0.4009, 0.7115], ["O", 0.8927, 0.0639, 0.9091], ["Y", 0.6573, 0.7225, 0.814], ["O", 0.9569, 0.4982, 0.8516], ["Al", 0.0148, 0.0088, 0.8949], ["Al", 0.7937, 0.1425, 0.8932], ["Al", 0.0192, 0.3627, 0.842], ["O", 0.821, 0.5737, 0.7494], ["O", 0.3303, 0.1701, 0.9637], ["O", 0.7302, 0.3671, 0.8042], ["Al", 0.4978, 0.1947, 0.9466], ["O", 0.8613, 0.702, 0.8259], ["Al", 0.7834, 0.113, 0.8188], ["O", 0.4087, 0.6774, 0.7121], ["O", 0.9669, 0.248, 0.8092], ["O", 0.3368, 0.6652, 0.9635], ["Al", 0.5557, 0.2025, 0.8119], ["Al", 0.8005, 0.4952, 0.6601], ["O", 0.5566, 0.6602, 0.8584], ["Al", 0.7788, 0.9615, 0.7637], ["Y", 0.1861, 0.0858, 0.6902], ["Al", 0.2462, 0.0496, 0.7779], ["O", 0.1741, 0.5447, 0.8249], ["O", 0.6172, 0.0854, 0.8045], ["Al", 0.8404, 0.4047, 0.9413], ["N", 0.8211, 0.6712, 0.6489], ["Al", 0.7395, 0.5056, 0.8287], ["O", 0.8399, 0.3191, 0.7462], ["N", 0.1104, 0.6261, 0.7104], ["Al", 0.6829, 0.155, 0.7345], ["Al", 0.8486, 0.4657, 0.8845], ["O", 0.5195, 0.4248, 0.7501], ["Al", 0.6693, 0.6605, 0.9481], ["Al", 0.1679, 0.17, 0.9487], ["Al", 0.5821, 0.5381, 0.8804], ["Y", 0.9544, 0.3801, 0.6988], ["Al", 0.6765, 0.51, 0.7248], ["N", 0.6672, 0.3412, 0.9609], ["O", 0.6444, 0.9985, 0.9138], ["O", 0.8359, 0.1479, 0.6466], ["Y", 0.3538, 0.6518, 0.8639], ["O", 0.8316, 0.6781, 0.964], ["O", 0.0062, 0.8657, 0.9129], ["O", 0.0133, 0.9831, 0.6477], ["O", 0.095, 0.0198, 0.7997], ["Y", 0.0564, 0.7469, 0.7422], ["O", 0.6885, 0.8336, 0.962], ["Al", 0.3381, 0.9279, 0.8541], ["O", 0.5002, 0.5291, 0.9641], ["O", 0.3956, 0.2953, 0.6984], ["Y", 0.4366, 0.8552, 0.7843], ["O", 0.6629, 0.3383, 0.6435], ["O", 0.2545, 0.8927, 0.7729], ["O", 0.7162, 0.1437, 0.6959], ["O", 0.9984, 0.5931, 0.7887], ["O", 0.6331, 0.9858, 0.7503], ["O", 0.5265, 0.5422, 0.6461], ["O", 0.3396, 0.1614, 0.6475], ["O", 0.3262, 0.9933, 0.6946], ["Y", 0.5249, 0.1846, 0.6793], ["O", 0.6925, 0.8721, 0.6932], ["Al", 0.0719, 0.6393, 0.8241], ["Al", 0.993, 0.8187, 0.6629], ["N", 0.2526, 0.3485, 0.7879], ["O", 0.134, 0.8085, 0.9626], ["O", 0.1732, 0.1729, 0.9094], ["O", 0.9108, 0.5692, 0.9174], ["O", 0.8213, 0.1841, 0.8554], ["Al", 0.4378, 0.386, 0.7872], ["Al", 0.2683, 0.5232, 0.7935], ["Al", 0.6737, 0.7074, 0.6659], ["O", 0.252, 0.6254, 0.7649], ["O", 0.33, 0.6551, 0.6477], ["O", 0.4193, 0.2023, 0.7891], ["O", 0.4159, 0.3621, 0.8778], ["N", 0.1916, 0.3398, 0.9622], ["N", 0.6792, 0.4355, 0.867], ["Al", 0.9889, 0.738, 0.9373], ["O", 0.3323, 0.5166, 0.9087], ["O", 0.7662, 0.9534, 0.804], ["Y", 0.3462, 0.4642, 0.6796], ["O", 0.2371, 0.1142, 0.7424], ["Al", 0.469, 0.9766, 0.9167], ["Al", 0.2311, 0.5733, 0.7286], ["Al", 0.7769, 0.0014, 0.9408], ["O", 0.4824, 0.0166, 0.96], ["O", 0.1483, 0.8249, 0.8389], ["O", 0.8312, 0.3139, 0.9065], ["O", 0.3992, 0.8361, 0.8323]]}, "definitions": "The barrier for holes is the channel's valence edge less the insulator's, and that for electrons is the insulator's conduction edge less the channel's. By our own rule, the glass's valence edge passes over one filled level for every 20 anions, which in oxides usually puts it 0.2 to 0.7 eV under the highest, and with nitrogen can put it further. Its conduction edge passes over up to as many empty levels that are spread over fewer than ten atoms.", "run_times": ["r²SCAN and HSE06 on the channel's crystal (8 atoms): 8 s on 16 vCPUs (Intel Xeon).", "melt, quench and vibrations of the glass with PET-MAD, 6 runs (119 atoms): 2,649 to 3,465 s each on 4 vCPUs (AMD EPYC).", "r²SCAN relaxation of the glass in the DFT code, 6 runs (119 atoms): 105 to 296 s each on 16 vCPUs (AMD EPYC, Intel Xeon).", "levels of the glass in the DFT code, once with HSE06 and twice with dielectric-dependent PBE0, 6 runs (119 atoms): 175 to 276 s each on 16 vCPUs (AMD EPYC, Intel Xeon).", "melt and quench of the insulator on the channel with PET-MAD, 10 runs (289 atoms): 666 to 1,833 s each on 16 vCPUs (AMD EPYC, Intel Xeon).", "r²SCAN relaxation of the stack in the DFT code, 10 runs (385 atoms): 175 to 347 s each on 16 vCPUs (Intel Xeon)."]}